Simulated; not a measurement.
{"formula": "TlCrCl3", "space_group": "Pnma", "property": "Bader charges", "method": {"name": "r²SCAN+U+rVV10 (U = 1 eV on Cr), with Bader's analysis of the density", "program": "our DFT code", "known_error": "In our tests on over 100 crystals, our DFT code's and VASP's mean charges of an element differed by 0.01 e in the median, and by about 0.3 e at most, in perchlorates, where our DFT code's match a calculation with all the electrons."}, "notes": ["A Bader charge is not an oxidation state: in a salt it's usually smaller, and in an alloy it also counts how the atoms share the space.", "Our own script averages the atoms' charges, and gives any maximum of the density on a bond between two like atoms of a non-metal or metalloid to those atoms.", "The values leave out spin–orbit coupling.", "The remaining notes are on the crystal's structure and ground state.", "In our tests on five chlorides and bromides, the gap in r²SCAN with a U was up to 1.5 eV too narrow.", "r²SCAN+U+rVV10 can choose the wrong magnetic order, or give one to a crystal that really has none."], "values": {"mean_charges_e": {"Tl": 0.76, "Cr": 1.4, "Cl": -0.72}, "mean_basin_volumes_Å3": {"Tl": 28.3, "Cr": 11.5, "Cl": 27.3}}, "structure": {"cell": {"a": 8.75, "b": 3.901, "c": 14.256}, "sites": [["Tl", "4c", 0.0604, 0.25, 0.1708], ["Cr", "4c", 0.3413, 0.25, 0.9494], ["Cl", "4c", 0.2282, 0.25, 0.7994], ["Cl", "4c", 0.3247, 0.25, 0.5035], ["Cl", "4c", 0.468, 0.25, 0.0991]], "relaxed_in": "r²SCAN+U+rVV10 (U = 1 eV on Cr)", "starting_structure": "a guess, made by putting other elements into another crystal's structure, and relaxing or resizing it with learned potentials"}, "ground_state": {"method": "r²SCAN+U+rVV10", "program": "our DFT code", "energy_above_hull_meV_per_atom": 12, "magnetic_order": "antiferromagnetic"}, "notes_on_the_results": {"notes": ["The remaining notes are on the crystal's structure and ground state.", "The crystal lies 12 meV per atom above another structure of this formula, one from our own calculations in space group P2_1/c."]}, "run_times": {"this_property": ["Our DFT code, r²SCAN+U+rVV10 single point with Bader charges (20 atoms, 84 k-points, spin-polarised): 84 s on 16 vCPUs (Intel Xeon)."]}}